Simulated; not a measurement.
{"series": "Loss of X from TaClX4 as a radical, in the gas", "what_changes": "the ligand X", "about": "These values are gathered from the members' own records, and the series may have further members that aren't given here. A pair of members is compared in the methods that have both. The methods disagree on it if two put it in opposite orders, each by more than any stated margin, and it's otherwise too close to tell if one is within that margin. Signs are counted likewise. A percentage is null where the mean size is within the margin. Agreement between methods doesn't show that they're right.", "quantities": [{"quantity": "the reaction's enthalpy at 298 K, in kJ/mol", "methods_and_checks": ["Single points, in Gaussian bases, on PBE0-D3(BJ) structures, with shared vibrational and spin–orbit terms. CCSD(T) is in a triple-zeta basis, with MP2's correction to quadruple zeta. A member may never have been made. The check that follows covers only the members that are marked as within it. On 30 measured transition metals' bond enthalpies (nearly all to F, Cl or methyl, and none of them to Zr or Hf), ωB97M-V is off by a mean of 18 kJ/mol (4.8%), and passes the marks that were set beforehand."], "members": [{"member": "TaF4Cl (X = F)", "note": "It's within the check.", "ωB97M-V": 562.1, "PBE0-D3(BJ)": 554.8, "r²SCAN-D4": 576.4, "ωB97M(2)": 567.0, "CCSD(T)": 573.5}, {"member": "TaCl(NH2)4 (X = NH2, amido)", "ωB97M-V": 359.0, "PBE0-D3(BJ)": 351.0, "r²SCAN-D4": 354.2, "ωB97M(2)": 371.2, "CCSD(T)": 366.5}, {"member": "TaCl(NMe2)4 (X = NMe2, dimethylamido)", "ωB97M-V": 288.4, "PBE0-D3(BJ)": 279.0, "r²SCAN-D4": 279.6, "ωB97M(2)": 307.7, "CCSD(T)": 307.0}, {"member": "TaCl(OH)4 (X = OH, hydroxo)", "ωB97M-V": 461.5, "PBE0-D3(BJ)": 454.6, "r²SCAN-D4": 465.2, "ωB97M(2)": 472.1, "CCSD(T)": 473.1}, {"member": "TaCl(OiPr)4 (X = OiPr, isopropoxo)", "ωB97M-V": 435.8, "PBE0-D3(BJ)": 422.7, "r²SCAN-D4": 424.2, "ωB97M(2)": 451.2}], "agreement": {"margin": 4.0, "all methods": {"on_each_member's_sign": {"agree": 5, "disagree": 0}, "on_each_pair's_order": {"agree": 10, "disagree": 0}}, "PBE0-D3(BJ) against ωB97M-V": {"on_each_member's_sign": {"agree": 5, "disagree": 0}, "on_each_pair's_order": {"agree": 10, "disagree": 0}, "mean_difference": -8.94, "mean_absolute_difference_as_percent_of_the_mean_size": 2.1, "mean_absolute_difference_in_changes_between_members_as_percent_of_their_mean_size": 2.2}, "r²SCAN-D4 against ωB97M-V": {"on_each_member's_sign": {"agree": 5, "disagree": 0}, "on_each_pair's_order": {"agree": 10, "disagree": 0}, "mean_difference": -1.44, "mean_absolute_difference_as_percent_of_the_mean_size": 2.1, "mean_absolute_difference_in_changes_between_members_as_percent_of_their_mean_size": 9.9}, "ωB97M(2) against ωB97M-V": {"on_each_member's_sign": {"agree": 5, "disagree": 0}, "on_each_pair's_order": {"agree": 10, "disagree": 0}, "mean_difference": 12.5, "mean_absolute_difference_as_percent_of_the_mean_size": 3.0, "mean_absolute_difference_in_changes_between_members_as_percent_of_their_mean_size": 5.2}, "CCSD(T) against ωB97M-V": {"on_each_member's_sign": {"agree": 4, "disagree": 0}, "on_each_pair's_order": {"agree": 6, "disagree": 0}, "mean_difference": 12.3, "mean_absolute_difference_as_percent_of_the_mean_size": 2.9, "mean_absolute_difference_in_changes_between_members_as_percent_of_their_mean_size": 3.6}}}, {"quantity": "the length of the bond that breaks, in Å", "methods_and_checks": ["Relaxed in PBE0-D3(BJ), in the DFT code. On 33 measured gas-phase bond lengths, PBE0-D3(BJ) is off by a mean of 0.009 Å (0.5%), and passes the marks that were set beforehand."], "members": [{"member": "TaF4Cl (X = F)", "PBE0-D3(BJ)": 1.872}, {"member": "TaCl(NH2)4 (X = NH2, amido)", "PBE0-D3(BJ)": 1.985}, {"member": "TaCl(NMe2)4 (X = NMe2, dimethylamido)", "PBE0-D3(BJ)": 2.019}, {"member": "TaCl(OH)4 (X = OH, hydroxo)", "PBE0-D3(BJ)": 1.898}, {"member": "TaCl(OiPr)4 (X = OiPr, isopropoxo)", "PBE0-D3(BJ)": 1.882}]}]}